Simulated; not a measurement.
{"series": "interstitial O beside site 66 in a stack of nitrided SiO₂ on Si(110), and in stacks of the same bonding, by the channel's share of Ge", "what_changes": "the channel's share of Ge", "about": "These values are gathered from the members' own records, and the series may have further members that aren't given here. A pair of members is compared in the methods that have both. The methods disagree on it if two put it in opposite orders, each by more than any stated margin, and it's otherwise too close to tell if one is within that margin. Signs are counted likewise. A percentage is null where the mean size is within the margin. Agreement between methods doesn't show that they're right.", "quantities": [{"quantity": "the formation energy of charge 0, in eV, with atoms exchanged with their elements", "methods_and_checks": ["Plane-wave PAW DFT, with waves that fade out about a cutoff of 510 eV and end at 561, the one k-point (¼, ¼, ¼) and 0.01 eV of Gaussian smearing. The meta-GGA r²SCAN and the screened hybrid HSE06 each relaxed all the atoms, at a fixed lattice. Each cell is a periodic stack of 200 to 350 atoms or so, and a charge's images are corrected for in a model of layered dielectrics. Each charge has the lowest form that a search found near that site with the charge kept at the defect. Where a level lies outside the stack's gap, one of its charges is only metastable, and may lie several eV over a form that gives its carrier to the bands. A layer's band edges are calculated apart, in the same functional on a k-mesh, and lined up by the potential at its inner atoms. They are the bulk material's, and lack a thin layer's confinement, though a monolayer's are those of the lone sheet. A crystal's have r²SCAN's shift from spin–orbit coupling, which nothing else has, and a glass's lie in the tails of its bands. Against 10 measured levels of dangling bonds at Si and SiC under SiO₂, HSE06 was 0.58 eV off on average (28% of the gap). That failed our check, as it did no better between like cases than predicting no change. On Si its +1/0 levels were on average 0.31 eV too low (28%), and its 0/−1 levels 0.13 eV too high (12%). On SiC those of a C adatom over a second-layer C, which may not be the measured centre, were 2.01 eV too high (62%). Against 46 measured levels of main-group defects in bulk crystals, placed in the middle of such stacks' channels, HSE06 gave a value for 43, and was 0.13 eV off on average (7% of the gap). That missed our marks, but beat predicting no change between like cases. Against 24 measured levels of transition metals placed likewise, HSE06 was 0.18 eV off on average (13% of the gap). That passed our check. Against 9 measured levels in insulators, which are less surely assigned, HSE06 gave a value for 7, and was 0.54 eV off on average (8% of the insulator's calculated gap), mostly too low. That missed our marks, but beat predicting no change between like cases. Against 36 measured valence offsets at insulators, HSE06 was 0.73 eV off on average (36% of their size), mostly too low. That missed our marks, but beat predicting no change between like cases. HSE06's isotropic hyperfine couplings were a median of 22% from 9 measured ones. That missed our marks, but beat predicting no change between like cases."], "members": [{"member": "0%: interstitial O, 9.4 Å into the Si from interface 2, Si(110) under nitrided SiO₂ (started beside Si66), from the valence edge of Si", "HSE06": -2.73, "HISS": -2.99, "r²SCAN": -2.9}, {"member": "25%: interstitial O, 8.4 Å into the Si₀.₇₅Ge₀.₂₅ from interface 1, strained Si₀.₇₅Ge₀.₂₅(110) under nitrided SiO₂ (started beside Si66), from the valence edge of Si₀.₇₅Ge₀.₂₅", "HSE06": -2.35, "HISS": -2.61, "r²SCAN": -2.53}], "agreement": {"margin": 0.05, "all methods": {"on_each_member's_sign": {"agree": 2, "disagree": 0}, "on_each_pair's_order": {"agree": 1, "disagree": 0}}, "HISS against HSE06": {"on_each_member's_sign": {"agree": 2, "disagree": 0}, "on_each_pair's_order": {"agree": 1, "disagree": 0}, "mean_difference": -0.26, "mean_absolute_difference_as_percent_of_the_mean_size": 10.2, "mean_absolute_difference_in_changes_between_members_as_percent_of_their_mean_size": 0.0}, "r²SCAN against HSE06": {"on_each_member's_sign": {"agree": 2, "disagree": 0}, "on_each_pair's_order": {"agree": 1, "disagree": 0}, "mean_difference": -0.175, "mean_absolute_difference_as_percent_of_the_mean_size": 6.9, "mean_absolute_difference_in_changes_between_members_as_percent_of_their_mean_size": 2.6}}}]}